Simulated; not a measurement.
{"formula": "Ag2Se", "space_group": "Pnma", "property": "refractive index and optical absorption", "method": {"name": "r²SCAN by independent particles, moved to HSE06's gap, without excitons, local fields, phonons or spin–orbit coupling", "program": "dft"}, "notes": ["Coordinates of k are in the reciprocal axes of the conventional cell.", "The remaining notes are on the crystal's structure and ground state.", "A crystal with this formula and space group has been made, but this one began from another, predicted structure, and needn't have the same arrangement of atoms.", "r²SCAN puts Cu's and Ag's filled d levels too high, so such a compound's gap is typically 0.6 to 1.1 eV too narrow, and can close."], "caution": "Some of these results are doubtful; see the notes after them.", "values": {"refractive_index_at_589_nm": null, "onset_of_direct_absorption_at_1_per_μm_eV": null}, "structure": {"cell": {"a": 7.161, "b": 4.887, "c": 6.993}, "sites": [["Ag", "4c", 0.0764, 0.25, 0.2988], ["Ag", "4c", 0.3901, 0.25, 0.5706], ["Se", "4c", 0.2823, 0.25, -0.0309]], "relaxed_in": "r²SCAN", "starting_structure": "a calculated one from the Materials Project"}, "ground_state": {"method": "r²SCAN", "program": "dft", "energy_above_hull_meV_per_atom": 9, "magnetic_order": "none"}, "notes_on_the_results": {"notes": ["The unshifted direct gap is under 0.15 eV. The dipoles grow as one over that gap, and a shift doesn't shrink them, so the absorption near the edge can be far too high. So none of the figures in these notes is given as a value.", "Optical spectrum by independent particles, in the DFT code with r²SCAN, without excitons, local fields, phonons or spin–orbit coupling. Every transition is moved up by 0.23 eV, which makes the least direct gap 0.35 eV, as in HSE06. The band gap in HSE06 is 0.28 eV, and without phonons nothing is absorbed between the two.", "The transition across r²SCAN's least direct gap, at a point near k = (0.01, 0.06, 0.12), is weak: its Kane energy 2|p|²/m is 0.48 eV, as a mean over polarisations (0.00 along a, 1.1 along b and 0.36 along c). The first one at that point whose mean Kane energy is 1 eV or more lies 0.64 eV higher.", "Averaged over polarisations, absorption reaches 1 per μm (10⁴ cm⁻¹) at 0.35 eV, which is 0.07 eV above the band gap of 0.28 eV, and 10 per μm at 1.32 eV. At 589 nm (2.10 eV) it is 29 per μm.", "Some polarisation reaches 1 per μm at 0.35 eV, and at 0.55 eV all of them do, a spread of 0.20 eV. By axis, it is first reached at 0.55 eV along a, 0.35 eV along b and 0.35 eV along c.", "Up to 7 eV, the mean ε₂, smoothed by 0.1 eV, has peaks of 6.0 at 0.5 eV, 11 at 3.1 eV and 10 at 4.3 eV.", "With the ions held, the mean permittivity is 16.66 in the static limit, for a long-wave index of 4.08 and a birefringence of 0.646. At 589 nm the mean refractive index is 3.76 (3.32 along a, 4.00 along b and 3.94 along c), with a birefringence of 0.680. That photon's energy lies above the direct gap, so the index there is the real part of a complex one, and can change fast with the wavelength. The mean index doesn't rise from 656 nm to 486, where it is 3.85 and 3.45, so it has no Abbe number.", "Sunlight (AM1.5G) offers 69.0 mA/cm² above the band gap of 0.28 eV, of which a film 500 nm thick on a mirror, with no reflection at its front, absorbs 67.1 by direct transitions. With only the radiative loss of a perfect absorber with that gap, the film's efficiency would be 4.1%.", "The shift exceeds the gap that it corrects, so the strength of the absorption near the edge is uncertain.", "The remaining notes are on the crystal's structure and ground state.", "The crystal's relaxation moved far from the starting structure.", "The crystal lies 9 meV per atom above another structure of this formula, a measured one (COD 2230972) in space group P2_12_12_1."], "on_the_method": {"known_error": "Our tests don't cover a spectrum that fails its checks."}}, "run_times": {"this_property": ["HSE06 single point with band energies, 4 runs (12 atoms, 64 k-points): from 67 s (bands at 3 k-points) to 1.9 min (bands at 15 k-points) on 16 vCPUs (Intel Xeon), summing to 5.8 min.", "HSE06 single point (12 atoms, 64 k-points): 46 s on 16 vCPUs (Intel Xeon).", "r²SCAN single point with independent-particle optics (12 atoms, 128 k-points, 156 bands, k·p interpolation between the k-points): 97 s on 4 vCPUs (Intel Xeon).", "r²SCAN single point with independent-particle optics (12 atoms, 128 k-points, 1 k-point for the optics, 16 empty bands): 33 s on 4 vCPUs (Intel Xeon).", "Together these used 1.9 vCPU-hours."]}}